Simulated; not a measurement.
{"formula": "RaSrCl4", "space_group": "P4/mmm", "property": "band gap", "method": {"name": "HSE06, without phonons or spin–orbit coupling, but for the values that name the coupling", "program": "dft"}, "notes": ["The change that spin–orbit coupling makes to the gap is from HSE06 made self-consistent with it.", "The remaining notes are on the crystal's structure and ground state.", "Nearly all the compounds of Ra from which the hull is built are copies of like elements' compounds, so a missing competing phase is likelier than usual."], "structure": {"cell": {"a": 5.08, "c": 7.294}, "sites": [["Ra", "1a", 0, 0, 0], ["Sr", "1d", 0.5, 0.5, 0.5], ["Cl", "4i", 0, 0.5, 0.2665]], "relaxed_in": "r²SCAN+rVV10", "starting_structure": "a guess, made by putting other elements into another crystal's structure, with its cell estimated from like compounds, by learned potentials and a fit to DFT's volumes"}, "values": {"band_gap_eV": 6.33, "gap_type": "indirect", "valence_top_at": "M", "conduction_bottom_at": "Γ", "least_direct_gap_eV": 6.39, "least_direct_gap_at": "Γ", "band_gap_with_spin_orbit_eV": 6.33, "least_direct_gap_with_spin_orbit_eV": 6.39}, "ground_state": {"method": "r²SCAN+rVV10", "program": "dft", "energy_above_hull_meV_per_atom": 31, "band_gap_eV": 5.46, "band_gap_with_spin_orbit_eV": 5.46, "magnetic_order": "none"}, "notes_on_the_results": {"on_the_method": {"known_error": "In our tests on 19 halides to which it gave over 6 eV, HSE06 was 2 eV narrower than the measured gap on average."}}, "run_times": {"this_property": ["HSE06 single point with band energies (6 atoms, 32 k-points, bands at 1 k-point): 6 s on 16 vCPUs (AMD EPYC).", "HSE06 single point (6 atoms, 32 k-points): 10 s on 16 vCPUs (Intel Xeon).", "HSE06+SOC single point (6 atoms, 32 k-points): 1.9 min on 16 vCPUs (Intel Xeon).", "Together these used 35 vCPU-minutes."]}}